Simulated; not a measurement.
{"formula": "Mg3Pd6Cu", "space_group": "P2_1/m", "property": "plasma frequency and Fermi velocity", "method": {"name": "r²SCAN", "program": "The DFT code and BoltzTraP2 26.3.1", "known_error": "In our tests on 28 metals, its plasma frequencies missed the measured ones by 13% in the median and were mostly too high, most of all in the magnets Fe and FeSn, at 1.7 and 2.6 times the measured."}, "notes": ["BoltzTraP2 interpolated the bands from 4005 irreducible k-points. The sums over the Fermi surface are at 300 K, without spin–orbit coupling. The plasma frequency is Drude's, unscreened. All electrons are taken to have one mean free path λ, which isn't calculated. Correlations that make electrons heavier are left out."], "structure": {"cell": {"a": 7.469, "b": 4.455, "c": 9.524, "beta": 108.99}, "sites": [["Mg", "2e", 0.0473, 0.25, 0.391], ["Mg", "2e", 0.2788, 0.25, 0.9888], ["Mg", "2e", 0.8562, 0.25, 0.7836], ["Pd", "2e", 0.1626, 0.25, 0.6844], ["Pd", "2e", 0.3567, 0.25, 0.2984], ["Pd", "2e", 0.5637, 0.25, 0.8686], ["Pd", "2e", 0.6539, 0.25, 0.1785], ["Pd", "2e", 0.7442, 0.25, 0.4874], ["Pd", "2e", 0.9621, 0.25, 0.085], ["Cu", "2e", 0.4564, 0.25, 0.5828]], "relaxed_in": "r²SCAN", "starting_structure": "a calculated one from the Alexandria database"}, "values": {"plasma_frequency_eV": 3.98, "rms_fermi_velocity_1e5_m_per_s": 6.25, "resistivity_times_mean_free_path_1e-16_ohm_m2": 20.8, "lowest_plasma_frequency_eV": 3.3, "highest_plasma_frequency_eV": 4.29, "resistivity_times_mean_free_path_along_best_axis_1e-16_ohm_m2": 18.0, "resistivity_times_mean_free_path_along_worst_axis_1e-16_ohm_m2": 28.8}, "ground_state": {"method": "r²SCAN", "program": "dft", "energy_above_hull_meV_per_atom": 32, "magnetic_order": "none"}, "notes_on_the_results": {"notes": ["The plasma frequency is 4.29 eV at 7° from a, 4.28 along b and 3.30 at 7° from the normal to the ab plane, with a root mean square of 3.98. On their own k-mesh, these sums have 0.23 states per eV and atom at the Fermi level.", "The resistivity times λ is 18.0 × 10⁻¹⁶ Ω m² along b, 18.4 at 7° from a and 28.8 at 7° from the normal to the ab plane, with a harmonic mean of 20.8."]}, "run_times": {"this_property": ["r²SCAN single point with band energies, 18 runs (20 atoms, 144 k-points): from 24 s (bands at 483 k-points) to 2.0 min (bands at 501 k-points) on 16 vCPUs, summing to 17 min.", "BoltzTraP2, band interpolation and Boltzmann transport, 4 runs (20 atoms, 8 bands): from 8 s (77 irreducible k-points) to 24 s (1,448 irreducible k-points) on 4 vCPUs (AMD EPYC), summing to 55 s.", "BoltzTraP2, band interpolation and Boltzmann transport (20 atoms, 8 bands, 4,005 irreducible k-points): 42 s on 32 vCPUs (AMD EPYC).", "Together these used 5.0 vCPU-hours."]}}